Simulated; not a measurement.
{"material": "amorphous Ta₆₀Zr₃₂Ba₈ oxide", "nominal_atomic_percent": {"Ba": 2.48, "O": 68.94, "Ta": 18.63, "Zr": 9.94}, "how_its_cells_were_made": "The learned potential PET-MAD-S 1.6 cooled 6 melts of about 97 atoms (starting temperature 4200 to 4500 K) at 93 to 99 K/ps, with its pressure corrected to DFT's, to 45% of their starting temperature, and then to 300 K in a few ps. VASP, in r²SCAN+rVV10 without spin, then relaxed each glass's atoms and volume at 0 K. Springs kept the hot anions from pairing. So fast a quench leaves more disorder than a real glass has, and the composition may really crystallise or unmix.", "cell": "Number 1 of 5. One cell's values scatter about the glass's.", "atoms_in_the_cell": {"Ba": 2, "O": 67, "Ta": 18, "Zr": 10}, "structure": {"method": "A learned potential's quench, last relaxed in r²SCAN+rVV10 by our DFT code.", "cubic_cell_side_angstrom": 10.9, "positions_angstrom": {"Ba": [[10.9, 4.93, 6.15], [1.14, 9.98, 0.21]], "O": [[10.39, 0.2, 9.09], [9.5, 7.06, 5.89], [1.6, 7.73, 5.54], [1.45, 2.06, 0.28], [8.9, 5.79, 8.23], [3.61, 7.95, 3.37], [3.78, 0.41, 10.33], [6.76, 5.5, 6.46], [3.25, 5.06, 6.03], [8.9, 7.35, 0.0], [0.05, 3.88, 1.92], [3.52, 9.33, 6.81], [7.25, 5.17, 10.41], [3.47, 7.73, 0.26], [4.95, 9.34, 9.43], [5.58, 9.49, 4.52], [6.73, 1.43, 6.02], [3.41, 1.84, 5.26], [2.06, 9.01, 8.79], [4.9, 5.04, 9.02], [7.95, 7.59, 2.45], [8.98, 3.33, 5.42], [0.47, 7.49, 10.69], [3.54, 3.37, 0.38], [4.67, 2.49, 9.18], [7.11, 3.36, 8.58], [5.83, 1.84, 0.78], [1.04, 0.93, 6.37], [10.2, 5.18, 10.29], [4.99, 3.54, 3.78], [4.59, 0.64, 7.39], [6.51, 10.04, 1.37], [1.44, 3.21, 4.92], [7.77, 9.82, 10.11], [8.66, 2.94, 10.81], [10.29, 6.25, 3.43], [5.06, 3.55, 6.7], [4.93, 5.59, 0.57], [9.99, 3.09, 8.26], [8.39, 10.84, 4.07], [1.83, 5.34, 0.88], [6.64, 4.02, 1.65], [1.0, 10.66, 2.99], [2.81, 4.69, 3.06], [7.3, 7.49, 4.88], [2.33, 2.11, 2.87], [10.47, 1.33, 4.35], [7.71, 2.33, 3.33], [2.01, 0.61, 8.79], [1.37, 7.52, 2.25], [1.65, 2.93, 8.53], [0.71, 6.81, 8.01], [4.73, 7.02, 5.77], [9.6, 9.59, 1.48], [6.85, 0.78, 8.85], [6.42, 7.59, 0.35], [7.44, 9.35, 6.95], [8.8, 5.28, 1.72], [2.72, 10.45, 4.61], [9.73, 1.32, 1.76], [9.35, 0.91, 6.89], [5.63, 6.41, 2.77], [9.3, 8.42, 8.42], [6.08, 7.13, 8.2], [10.36, 8.99, 4.02], [3.56, 6.78, 8.1], [5.19, 0.88, 3.52]], "Ta": [[3.56, 10.24, 8.51], [7.95, 8.85, 0.84], [8.78, 4.12, 9.33], [1.58, 1.22, 4.48], [10.15, 6.99, 9.34], [2.81, 2.16, 9.82], [8.57, 1.61, 5.27], [9.9, 10.83, 2.98], [5.93, 2.32, 2.71], [5.45, 7.68, 4.25], [9.18, 7.53, 4.13], [7.02, 5.98, 1.35], [3.29, 3.74, 4.74], [5.05, 5.53, 7.11], [0.26, 1.49, 7.99], [1.91, 3.47, 1.6], [2.23, 7.78, 7.34], [5.93, 2.16, 7.64]], "Zr": [[10.85, 6.1, 1.32], [7.73, 7.32, 7.04], [8.45, 10.37, 8.24], [3.35, 6.56, 1.81], [5.92, 0.04, 10.6], [4.92, 7.05, 9.89], [8.95, 3.2, 1.81], [4.55, 0.05, 5.33], [1.69, 8.72, 3.83], [5.59, 3.84, 10.56]]}}, "density": {"method": "The volume that VASP's r²SCAN+rVV10 gave after the learned potential's quench.", "known_error": "It was 4% from the measured density (root mean square) in 45 oxide glasses and dense films.", "g_per_cm3": 7.07}, "thermal_conductivity": {"method": "Calculated by the harmonic theory of Allen and Feldman, in r²SCAN+rVV10 without spin, by our plane-wave PAW DFT code. That relaxed the cell's atoms again at its volume, to 0.003 eV/Å, and found its force constants by perturbation theory, at 500 eV and Γ. They were interpolated to 4×4×4 wavevectors, with the long-ranged forces of the Born charges. A mode's diffusivity sums its couplings to the others by the heat flux, and we gave that sum's delta function a Gaussian's standard deviation of 1.1 meV, which is four spacings of the lower half of the modes. The modes have Bose–Einstein statistics, and the structure is frozen at every temperature. Anharmonicity, the long free paths of sound waves, any electrons' heat and a film's interfaces are left out.", "known_error": "It usually reads low, and it failed its check on films. For about 55 bulk oxide glasses at room temperature, it gave a median 0.8 of the measured value, and 0.65 to 1.1 for eight in ten. About a quarter of those were measured as diffusivities, which we multiplied by our own heat capacities. For 19 oxide and nitride films the median was 0.8 too, but that range was 0.5 to 1.6, and it predicted the changes between one laboratory's films no better than assuming none. In–Zn and In–Ga–Zn oxides read 0.45 to 0.75, and no oxide of Hf or Zr could be checked. Other temperatures are nearly unchecked, and the cold values can be much lower still, as Si₃N₄'s was at 100 K.", "at_300_k_w_per_m_k": 0.772, "along_x_y_and_z_at_300_k_w_per_m_k": [0.784, 0.793, 0.737], "by_temperature_w_per_m_k": {"100 K": 0.388, "150 K": 0.533, "200 K": 0.64, "250 K": 0.716, "300 K": 0.772, "400 K": 0.842, "500 K": 0.882, "600 K": 0.906}}, "dielectric_response": {"method": "Perturbation theory in r²SCAN+rVV10 by our DFT code, on a shifted 2×2×2 mesh, with the ions' part from the harmonic modes at Γ. One soft mode can dominate that part in a cell.", "known_error": "These weren't themselves checked against measurements. In 356 oxide cells both constants were a median 2% above those of a method in VASP, whose static constant erred by about 25% against measured oxides. That one was 1.6 to 1.8 times too high for five of nine films with much La or Zr, and only 0.4 to 0.6 of the four highest measured constants, those of Nb₂O₅, SrTa₂O₆, LaLuO₃ and a bismuth borate.", "electronic_dielectric_constant": 4.41, "static_dielectric_constant": 21.0, "mean_born_charges_e": {"Ba": 2.97, "O": -2.49, "Ta": 6.0, "Zr": 5.27}}, "notes_on_the_results": {"remarks": ["One melt gave no relaxation. The relaxation stalled."]}, "run_times": ["r²SCAN+rVV10 relaxation, perturbation theory with a field and Allen–Feldman sums in our DFT code (97 atoms): 509 s on 16 vCPUs (AMD EPYC)."]}